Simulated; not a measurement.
{"formula": "SrNpAs2", "space_group": "R-3m", "property": "orbital make-up of the electronic states", "method": {"name": "r²SCAN+rVV10, with Löwdin's projections of the states", "program": "our DFT code", "known_error": "In our tests on 61 crystals, our DFT code and VASP agreed within 0.05 eV on a centre and 1 point on a share nine times in ten, but another choice of orbitals often changes a share by 10 to 60% of itself, and typically moves a centre by 0.1 eV, or by 0.3 for an early metal's d and 0.7 for a metal's p."}, "notes": ["Our DFT code projects the states on free atoms' orbitals, made orthogonal by Löwdin's method, and our own script averages over energy, so counts and shares are approximate.", "A shell's centre is the mean energy of the middle 80% of its filled states, over all its element's atoms, and its marks are the means around their 10% and 90% points. Its count includes its share of the bonds, so a formally empty shell has one too.", "Energies are from the Fermi level, and states are counted down to −12 eV, or −17 for Np 6d, As 4s and As 4p. A shell may have gaps between its marks, so its centre is a mean and needn't be a level. Weight in a distant band can pull a mark far out, and the centre too.", "In reality the 5f states of Np are much changed by spin–orbit coupling and by correlation, which are left out, so their figures are only a rough guide.", "Densities of states are of both spins, and are converged to about 5%, except beside narrow peaks and in dips. Those at the Fermi level are averaged over about 0.1 eV, so beside a steep edge they take in its tail.", "The rest of the states lies in shells that aren't named, such as most elements' outer s, or in no orbital, as between the atoms. Most metals' empty p shells aren't projected on, so their neighbours' counts and shares take in part of that weight.", "The empty d shell of Sr is projected on for the shares, and not for the counts.", "The d shells of Sr and Np are wide enough to take in part of the neighbours' states, so their weight in the filled states and at the Fermi level can be too high.", "The remaining notes are on the crystal's structure and ground state.", "A partly filled 5f shell has several states in r²SCAN, and a calculation can end in one that is up to 0.1 eV per atom above the lowest, with another gap and another ranking of the magnetic orders. In our tests, r²SCAN's volumes for metals with moments on uranium, plutonium or americium ran from 6% too small to 15% too large.", "The ground state's moments on neptunium are the spins alone, without the orbital moments that spin–orbit coupling brings. The real moments on neptunium, and their order, may be quite different, and in many such metals they vanish.", "DFT can miss strong correlation in the 5f bands of neptunium, so the real states at the Fermi level may be quite different.", "r²SCAN+rVV10 can give a metal moments that are too large, or that the real one lacks, and can choose the wrong order."], "caution": "The crystal's structure or ground state is in some doubt; see the notes after the results.", "values": {"filled_shells": {"Np 6d": {"electrons_per_atom": 2.3, "centre_eV": null, "lower_mark_eV": null, "upper_mark_eV": -0.9}, "Np 5f": {"electrons_per_atom": 4.0, "centre_eV": -0.63, "lower_mark_eV": -1.4, "upper_mark_eV": -0.2}, "As 4s": {"electrons_per_atom": 1.6, "centre_eV": -9.5, "lower_mark_eV": -10.0, "upper_mark_eV": -8.6}, "As 4p": {"electrons_per_atom": 4.0, "centre_eV": -1.46, "lower_mark_eV": -2.7, "upper_mark_eV": -0.5}}, "states_at_the_fermi_level_per_eV_per_atom": 0.32, "mean_states_per_eV_per_atom_in_ranges_from_the_fermi_level": {"−1.5 to 0 eV": 1.64, "−0.3 to 0 eV": 0.95, "0 to 0.3 eV": 0.25, "0 to 1.5 eV": 0.49}, "shares_at_the_fermi_level_percent": {"Np 5f": 61, "As 4p": 19, "Np 6d": 11, "Sr 4d": 6, "As 4s": 1, "the rest": 2}, "states_at_the_fermi_level_per_eV_per_atom_of_its_element": {"Sr 4d": 0.083, "Np 6d": 0.14, "Np 5f": 0.78, "As 4s": 0.007, "As 4p": 0.12}}, "structure": {"cell": {"a": 4.232, "c": 21.498}, "sites": [["Sr", "3a", 0, 0, 0], ["Np", "3b", 0, 0, 0.5], ["As", "6c", 0, 0, 0.24]], "relaxed_in": "r²SCAN+rVV10", "starting_structure": "a calculated one from the Open Quantum Materials Database"}, "ground_state": {"method": "r²SCAN+rVV10", "program": "our DFT code", "energy_above_hull_meV_per_atom": 0, "magnetic_order": "antiferromagnetic", "kind_of_order_is_decided_in_this_method": false}, "notes_on_the_results": {"notes": ["Part of Np 6d lies far down, among the s bands, which pull its lower mark down to −9.6 eV, and can pull its centre too, which comes out at −2.70 eV, so neither is given as a value.", "Within 1.5 eV of the Fermi level the density of states, per eV and atom and averaged over about 0.1 eV, is highest (2.87) at −1.35 eV. It stays above half of that from −1.63 to −1.12 eV, which reaches beyond those 1.5 eV. Within 1.5 eV of the Fermi level it is lowest (0.15) at +1.00 eV.", "The remaining notes are on the crystal's structure and ground state.", "The magnetic order is undecided, since the lowest states are too close to rank with confidence.", "Spin–orbit coupling takes the ground state's density of states at the Fermi level from 0.32 to 0.59 per eV per atom. So large a change may come from a sharp peak, and is then unreliable."]}, "run_times": {"this_property": ["Our DFT code, r²SCAN+rVV10 single point with density of states, 2 runs (8 atoms, 10×10×10 k-mesh, 18×18×18 k-mesh for the density of states, spin-polarised): 77 s to 1.8 min each on 16 vCPUs (Intel Xeon).", "Of these, the runs added for the analysis of the shells (methods run: r²SCAN+rVV10) used 21 vCPU-minutes.", "Of these, the runs added for the analysis of the Fermi level (methods run: r²SCAN+rVV10) used 29 vCPU-minutes.", "A calculation may also rest on runs that weren't added for it."]}}